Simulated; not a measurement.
{"formula": "Ca12Be17O29", "space_group": "F-43m", "property": "refractive index and optical absorption", "method": {"name": "r²SCAN by independent particles, moved to HSE06's gap, without excitons, local fields, phonons or spin–orbit coupling", "program": "dft", "known_error": "In our tests on 54 crystals with direct gaps over 1.2 eV, it missed the refractive index measured below the gap by 3% on average, while Abbe numbers were about a quarter too high, and absorption near the edge was often only half the measured."}, "notes": ["The onsets rest on HSE06's gap, which is too narrow in such oxides, and leave out excitons, which lower a real edge and so take back some of that error: little of it in MgO, and more than all of it in cubic Li₂O.", "The remaining notes are on the crystal's structure and ground state.", "The gap in r²SCAN is typically 20 to 30% too narrow, by our tests."], "values": {"refractive_index_at_long_wavelengths": 1.65, "electronic_permittivity": 2.71, "refractive_index_at_589_nm": 1.66, "abbe_number": 60, "onset_of_direct_absorption_at_1_per_μm_eV": 5.83, "onset_above_band_gap_eV": 0.78, "onset_of_direct_absorption_at_10_per_μm_eV": 7.49, "direct_absorption_at_589_nm_per_μm": 0, "efficiency_of_an_ideal_solar_cell_0.5_μm_thick_by_direct_absorption_percent": 0.0}, "structure": {"cell": {"a": 13.969}, "sites": [["Ca", "24f", 0.2065, 0, 0], ["Ca", "24g", 0.504, 0.25, 0.25], ["Be", "4a", 0, 0, 0], ["Be", "16e", 0.1744, 0.1744, 0.1744], ["Be", "16e", 0.3435, 0.3435, 0.3435], ["Be", "16e", 0.6585, 0.6585, 0.6585], ["Be", "16e", 0.8623, 0.8623, 0.8623], ["O", "4c", 0.25, 0.25, 0.25], ["O", "16e", 0.9309, 0.9309, 0.9309], ["O", "48h", 0.1135, 0.1135, 0.2508], ["O", "48h", 0.1142, 0.1142, 0.7493]], "relaxed_in": "r²SCAN", "starting_structure": "a measured one from the Crystallography Open Database"}, "ground_state": {"method": "r²SCAN", "program": "dft", "energy_above_hull_meV_per_atom": 21, "magnetic_order": "none"}, "notes_on_the_results": {"notes": ["Every transition is moved up by 0.99 eV, which makes the least direct gap 5.05 eV, as in HSE06. That is also its band gap.", "The transition across r²SCAN's least direct gap, at Γ, is forbidden or nearly so: its Kane energy 2|p|²/m is under 0.01 eV. The first transition at that point whose mean Kane energy is 1 eV or more lies 0.77 eV higher.", "Direct absorption that is under 1 per μm, but can still matter in a thick piece, begins at the least direct gap of 5.05 eV.", "Up to 12 eV, the mean ε₂, smoothed by 0.1 eV, has peaks of 0.23 at 6.1 eV, 1.2 at 8.1 eV and 4.4 at 10.3 eV."]}, "run_times": {"this_property": ["HSE06 single point with band energies (58 atoms, 2×2×2 k-mesh, bands at 1 k-point): 22 s on 16 vCPUs (AMD EPYC).", "r²SCAN single point with independent-particle optics (58 atoms, 3×3×3 k-mesh, 379 bands, k·p interpolation between the k-points): 2.7 min on 4 vCPUs (AMD EPYC).", "r²SCAN single point with independent-particle optics (58 atoms, 3×3×3 k-mesh, 1 k-point for the optics, 153 empty bands): 64 s on 4 vCPUs (AMD EPYC).", "Together these used 21 vCPU-minutes."]}}